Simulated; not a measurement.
{"formula": "Sr2Pd4AlSn3", "space_group": "P-4m2", "property": "Mössbauer parameters", "of": {"nucleus": "119Sn"}, "method": {"name": "r²SCAN", "program": "dft", "known_error": "In our tests its isomer shifts missed 27 measured ones by 0.12 mm/s on average, and its splittings were typically a quarter off, and too large for tin(II)."}, "notes": ["The parameters are for atoms at rest. Velocities are for the γ ray of 23.87 keV. The splitting has the sign of eQVzz, for the excited level's tabulated quadrupole moment Q of −132 mb (Stone, IAEA, INDC(NDS)-0833, 2021). A site's number counts its element's sites in the structure's order.", "The isomer shift is against CaSnO₃ or SnO₂, from the density at the nucleus by a straight line that is fitted to the measured shifts of 27 sites. How well it ranks similar crystals hasn't been tested.", "Spin–orbit coupling is left out, which can move the gradients at and beside Sn. In our tests it moved some heavy elements' by next to nothing, and Bi's in Bi₂Se₃ by over half."], "values": {"sites": {"Sn1": {"isomer_shift_mm_per_s": 1.71, "quadrupole_splitting_mm_per_s": 0.62, "Vzz_1e21_V_per_m2": -7.44, "asymmetry": 0, "Vzz_axis": "along c"}, "Sn2": {"isomer_shift_mm_per_s": 1.84, "quadrupole_splitting_mm_per_s": -0.07, "Vzz_1e21_V_per_m2": 0.78, "asymmetry": 0.79, "Vzz_axis": "along c (towards a neighbouring Pd)"}}, "mean_isomer_shift_mm_per_s": 1.8}, "structure": {"cell": {"a": 4.556, "c": 10.821}, "sites": [["Sr", "2g", 0, 0.5, 0.2487], ["Pd", "1a", 0, 0, 0], ["Pd", "1b", 0.5, 0.5, 0], ["Pd", "2g", 0, 0.5, 0.6241], ["Al", "1c", 0.5, 0.5, 0.5], ["Sn", "1d", 0, 0, 0.5], ["Sn", "2g", 0, 0.5, 0.8725]], "relaxed_in": "r²SCAN", "starting_structure": "a calculated one from the Alexandria database"}, "ground_state": {"method": "r²SCAN", "program": "dft", "energy_above_hull_meV_per_atom": 55, "magnetic_order": "none"}, "notes_on_the_results": {"notes": ["By Löwdin's projections, Sn1's valence shell holds 1.29 s and 2.78 p electrons, of which the p orbital along the axis of Vzz holds 1.02 electrons, and the two across it 0.88 each on average; Sn2's valence shell holds 1.36 s and 2.81 p electrons, of which the p orbital along the axis of Vzz holds 0.91 electrons, and the two across it 0.95 each on average. These counts move charge from anions to cations, so they compare only between sites with like neighbours, and to about 0.03 electron. In our tests an imbalance of under 0.2 electron followed the gradient poorly. In a few test crystals an s electron was worth about +3.6 mm/s of shift, and a p electron −0.4."]}, "run_times": {"this_property": ["r²SCAN single point with electric field gradients (10 atoms, 1,690 k-points): 21 s on 16 vCPUs (AMD EPYC).", "r²SCAN single point with electric field gradients (10 atoms, 784 k-points): 71 s on 4 vCPUs (Intel Xeon).", "r²SCAN single point (10 atoms, 384 k-points): 58 s on 4 vCPUs (Intel Xeon).", "Together these used 14 vCPU-minutes."]}}